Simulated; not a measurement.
{"formula": "Ti3InN", "space_group": "Pm-3m", "property": "phonon-limited electrical resistivity", "method": {"name": "An attempt at harmonic phonons and their coupling to each spin's electrons by linear response in PBEsol, without spin–orbit coupling", "program": "dft", "known_error": "It leaves out magnons and disorder of the spins, and in our tests it gave 0.24 to 0.79 times the measured resistivities of seven magnets that are ordered at 300 K, and Fe's current a polarisation of 21%, against 77% measured in a film (arXiv:2412.20531)."}, "notes": ["It's in PBEsol since the DFT code's linear response in r²SCAN doesn't take magnets.", "The remaining notes are on the crystal's structure and ground state.", "A real form can lie above another if it is made at high pressure or temperature. DFT can also misrank two forms, as r²SCAN puts rutile above anatase, and hcp Co above bcc."], "caution": "The crystal's structure or ground state is in some doubt; see the notes after the results.", "values": {"resistivity_300K_microohm_cm": null}, "structure": {"cell": {"a": 4.194}, "sites": [["Ti", "3c", 0, 0.5, 0.5], ["In", "1a", 0, 0, 0], ["N", "1b", 0.5, 0.5, 0.5]], "relaxed_in": "r²SCAN", "starting_structure": "a calculated one from the Materials Project"}, "ground_state": {"method": "r²SCAN", "program": "dft", "energy_above_hull_meV_per_atom": 28, "magnetic_order": "antiferromagnetic"}, "notes_on_the_results": {"notes": ["No value is given. PBEsol loses its moments, so the response would be of another state than the ground state's. Either state may be the real one.", "The remaining notes are on the crystal's structure and ground state.", "The crystal lies 28 meV per atom above another structure of this formula, one from OQMD in space group Cmcm.", "DFT often gives a metal weak moments that the real one lacks, so this one's may not be real.", "In its magnetic order, a distortion strains the crystal by up to 2.8% and shifts atoms by up to 0.02 Å, which is averaged out in the structure that is given."]}, "run_times": {"this_property": ["PBEsol single point, 2 runs (10 atoms, spin-polarised): 9 s (64 k-points) and 27 s (576 k-points) on 4 vCPUs (AMD EPYC).", "PBEsol relaxation (10 atoms, 294 k-points, 8 steps): 31 s on 4 vCPUs (AMD EPYC).", "PBEsol relaxation (10 atoms, 576 k-points, 2 steps): 7 s on 16 vCPUs (AMD EPYC).", "Together these used 6.3 vCPU-minutes."]}}